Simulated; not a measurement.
{"formula": "Ba2SrF6", "space_group": "Immm", "property": "effective masses", "method": {"name": "r²SCAN without spin–orbit coupling or phonons, as the bare bands' conductivity masses, averaged over each edge's carriers at 300 K", "program": "The DFT code and BoltzTraP2 26.3.1", "known_error": "We have no test on bands as narrow as its holes', whose masses depend strongly on the functional, and whose real carriers often hop as small polarons, while in our tests the electrons' masses of 12 semiconductors were 8% off HSE06's."}, "notes": ["A carrier's mass is the harmonic mean over directions.", "The distance to the next band is the least at one k-point, among the states within 0.1 eV of the edge.", "Coordinates of k are in the reciprocal axes of the conventional cell.", "The remaining notes are on the crystal's structure and ground state.", "The gap of a halide in r²SCAN is typically 25 to 35% too narrow, by our tests."], "values": {"electron_mass_mₑ": 0.53, "electron_masses_by_direction_mₑ": {"along a": 0.52, "along c": 0.52, "along b": 0.54}, "electron_density_of_states_mass_mₑ": 0.52, "effective_density_of_conduction_states_at_300_K_per_cm3": 9.4e+18, "conduction_bottom_at": "Γ", "distance_to_the_next_conduction_band_eV": 0.7, "hole_mass_mₑ": 8.3, "hole_masses_by_direction_mₑ": {"along b": 5.5, "along a": 6.8, "along c": 35}, "hole_density_of_states_mass_mₑ": 18, "effective_density_of_valence_states_at_300_K_per_cm3": 1.8e+21, "valence_top_at": "near k = (0.54, 0, 0)", "distance_to_the_next_valence_band_eV": 0.0}, "structure": {"cell": {"a": 4.285, "b": 6.078, "c": 12.823}, "sites": [["Ba", "4i", 0, 0, 0.3352], ["Sr", "2a", 0, 0, 0], ["F", "4h", 0, 0.2662, 0.5], ["F", "8l", 0, 0.2416, 0.1601]], "relaxed_in": "r²SCAN", "starting_structure": "a calculated one from the Alexandria database"}, "ground_state": {"method": "r²SCAN", "program": "dft", "energy_above_hull_meV_per_atom": 12, "magnetic_order": "none"}, "run_times": {"this_property": ["r²SCAN single point with band energies, 3 runs (9 atoms, 72 k-points): from 6 s (bands at 1 k-point) to 21 s (bands at 65 k-points) on 4 vCPUs (AMD EPYC), summing to 41 s.", "r²SCAN single point with band energies, 3 runs (9 atoms, 72 k-points): from 7 s to 12 s (both of those: bands at 320 k-points) on 16 vCPUs (AMD EPYC), summing to 29 s.", "BoltzTraP2, band interpolation and Boltzmann transport (9 atoms, 10 bands, 382 irreducible k-points): 9 s on 4 vCPUs (AMD EPYC).", "Together these used 11 vCPU-minutes."]}}